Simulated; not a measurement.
{"formula": "Rb3AgNi2Cl9", "space_group": "P-3m1", "property": "magnetic ground state among collinear orders", "method": {"name": "r²SCAN+U (U = 2.4 eV on Ni)", "program": "dft", "known_error": "On oxides and halides with a U in our tests, it told rightly whether a magnet has a net moment or is an antiferromagnet in 158 of 184, missed measured ordered moments by 0.3 μB on average, and gave an order to 10 of 11 that really have none. Its competing phases and elements may have used any of our builds. Put on one zero, their energies agreed within 0.13 meV per atom in nine of ten, but about one magnetic run in fifty ended in another state."}, "notes": ["The moments are spins alone, and a site's is that within a sphere whose radius is about 0.4 of its atom's shortest bond.", "A label such as Cl2 counts that element's sites, in the structure's order."], "caution": "Some of these results are doubtful; see the notes after them.", "values": {"magnetic_order": "antiferromagnetic", "kind_of_order_is_decided_in_this_method": true, "net_moment_μB_per_formula_unit": 0.0, "site_moments_μB": {"Ag": [0.26, -0.26], "Ni": [1.6, -1.6], "Cl2": [0.04, -0.04]}, "list_of_orders": [{"order": "the ground state's order (spins opposed in all of the Ni–Ni pairs at 4.92 Å and none at 7.06 Å)", "energy_meV_per_magnetic_atom": -29}, {"order": "parallel spins", "energy_meV_per_magnetic_atom": 0}, {"order": "spins opposed in 2/3 of the Ni–Ni pairs at 4.92 Å and 2/3 at 7.06 Å", "energy_meV_per_magnetic_atom": 30}, {"order": "spins opposed in 1/3 of the Ni–Ni pairs at 4.92 Å and 2/3 at 7.06 Å", "energy_meV_per_magnetic_atom": 46}]}, "structure": {"cell": {"a": 6.985, "c": 8.595}, "sites": [["Rb", "1a", 0, 0, 0], ["Rb", "2d", "1/3", "2/3", 0.3318], ["Ag", "1b", 0, 0, 0.5], ["Ni", "2d", "1/3", "2/3", 0.8383], ["Cl", "3e", 0.5, 0, 0], ["Cl", "6i", 0.1736, 0.8264, 0.6752]], "relaxed_in": "r²SCAN+U (U = 2.4 eV on Ni)", "starting_structure": "a calculated one from the Alexandria database"}, "ground_state": {"method": "r²SCAN+U", "program": "dft", "energy_above_hull_meV_per_atom": 52}, "notes_on_the_results": {"notes": ["By their coarse meshes of k-points, the list's energies can be several meV off.", "Spins are opposed in all of the Ni–Ni pairs at 4.90 Å and in none at 6.99 Å. The spins form (001) layers 2.8 to 5.8 Å apart, two up and two down. The pairs that Cl bridges at over 140° are Ni–Cl–Ni at 4.90 Å (180°), all opposed; and Ag–Cl–Ni at 4.97 Å (180°), all opposed.", "This is the lowest state found from 11 collinear starts. The list's distances and energies, per Ni, are from rougher runs with fewer k-points, on the structure relaxed from parallel spins. With the two compared states relaxed and with the full k-points, this state lies 33 meV per Ni below parallel spins. The list leaves out further states, from +83 up.", "The electrons with a U may settle in several states, and this is the lowest that a search found in this cell.", "The ground state's Fermi level lies about 0.2 eV below a gap of about 1.8 eV, with 2 holes between them for every 30 atoms.", "The crystal comes out as a metal with its U, which suits insulators: a U favours moments, and an order of charges or orbitals that would open a gap can be missed."]}}